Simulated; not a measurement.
{"formula": "SiF4", "space_group": "I-43m", "property": "band gap", "method": {"name": "HSE06, without phonons or spin–orbit coupling, but for the values that name the coupling", "program": "dft", "known_error": "In our tests on crystals of molecules or rare-gas atoms, HSE06's gap was 2 to 4.6 eV narrower than our G₀W₀'s and 3.8 narrower than one measured band gap, though 0.3 above one edge of absorption."}, "notes": ["HSE06's band edges were sought on its k-mesh, at points where the ground state's bands lie at or near their edges, and where its own levels pointed to a narrower gap. So a place that symmetry doesn't fix is usually taken from those bands, and is only rough.", "Coordinates of k are in the reciprocal axes of the conventional cell."], "caution": "The crystal's structure or ground state is in some doubt; see the notes after the results.", "values": {"band_gap_eV": 10.31, "gap_type": "indirect", "valence_top_at": "H", "conduction_bottom_at": "Γ", "least_direct_gap_eV": 11.13, "least_direct_gap_at": "near k = (0.04, 0.04, 0)", "band_gap_with_spin_orbit_eV": 10.3}, "structure": {"cell": {"a": 5.242}, "sites": [["Si", "2a", 0, 0, 0], ["F", "8c", 0.172, 0.172, 0.172]], "relaxed_in": "r²SCAN+rVV10", "starting_structure": "a measured one from the Crystallography Open Database"}, "ground_state": {"method": "r²SCAN+rVV10", "program": "dft", "energy_above_hull_meV_per_atom": 0, "band_gap_eV": 8.8, "magnetic_order": "none"}, "notes_on_the_results": {"notes": ["The gap with spin–orbit coupling is HSE06's, less the 0.01 eV that the coupling takes from the gap in r²SCAN on this structure.", "The remaining notes are on the crystal's structure and ground state.", "Its volume ends 9% smaller than in the measured structure from which it began. The calculation leaves out thermal and zero-point expansion.", "Learned potentials relaxed some other structures of this formula and put them higher, and DFT didn't calculate them, so one may still be lower."]}, "run_times": {"this_property": ["HSE06 single point with band energies (5 atoms, 4×4×4 k-mesh, bands at 1 k-point): 3 s on 16 vCPUs (Intel Xeon 6975P-C).", "r²SCAN single point, 2 runs (5 atoms): 4 s (5×5×5 k-mesh) and 5 s (8×8×8 k-mesh) on 4 vCPUs (Intel Xeon).", "r²SCAN single point with band energies, 2 runs (5 atoms, 5×5×5 k-mesh): 6 s (bands at 47 k-points) and 6 s (bands at 11 k-points) on 4 vCPUs (Intel Xeon).", "r²SCAN+SOC single point with band energies (5 atoms, 5×5×5 k-mesh, with a search for the band edges over many further k-points): 10 s on 4 vCPUs (AMD EPYC).", "Together these used 2.9 vCPU-minutes.", "Of these, the runs added for a study of the band edges with spin–orbit coupling (methods run: r²SCAN, r²SCAN+SOC) used 2.1 vCPU-minutes.", "A calculation may also rest on runs that weren't added for it."]}}